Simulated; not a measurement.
{"formula": "Ti5Si4", "space_group": "P4_12_12", "property": "core-level shift in X-ray photoemission", "of": {"line": "Ti 2p", "reference": "titanium, in space group 194"}, "method": {"name": "r²SCAN without spin–orbit coupling, with a core electron lifted to the Fermi level on one atom in a supercell of 72 atoms, and the valence electrons relaxed (ΔSCF). Our own script subtracts the reference crystal's result", "program": "VASP 6.6.1", "known_error": "In our tests on 43 lines of metals it missed the measured shifts by 0.3 eV on average, and Pd's and Pt's in intermetallics were about 0.6 too high."}, "notes": ["The sites of Ti are numbered as the structure lists them, and a value without a site is the mean over its atoms.", "A positive shift is a higher binding energy than the reference's. The initial-state part is from the level's depth in the ground state, and the screening part is positive where the hole is screened less well than in the reference. Satellites, vibrations and surfaces are left out.", "The level's depth is from the crystal's own cell, and the screening part from two runs of the supercell with the same settings, with the hole and without. There the hole's atom is a species of its own, and the others may have softer PAW files.", "The reference was calculated at its measured structure."], "values": {"binding_energy_from_the_fermi_level_eV": 453.61, "binding_energy_shift_eV": -0.19, "initial_state_part_eV": -0.28, "screening_part_eV": 0.09, "binding_energy_from_the_fermi_level_by_site_eV": {"Ti1": 453.33, "Ti2": 454.03, "Ti3": 453.34}, "binding_energy_shift_by_site_eV": {"Ti1": -0.47, "Ti2": 0.23, "Ti3": -0.46}, "initial_state_part_by_site_eV": {"Ti1": -0.65, "Ti2": 0.24, "Ti3": -0.61}, "screening_part_by_site_eV": {"Ti1": 0.18, "Ti2": -0.01, "Ti3": 0.15}, "counted_from": "the Fermi level", "reference_counted_from": "the Fermi level"}, "structure": {"cell": {"a": 6.684, "c": 12.157}, "sites": [["Ti", "4a", 0.1713, 0.1713, 0], ["Ti", "8b", 0.0028, 0.3458, 0.2178], ["Ti", "8b", 0.0041, 0.8507, 0.1219], ["Si", "8b", 0.0453, 0.3007, 0.8131], ["Si", "8b", 0.1427, 0.7946, 0.9227]], "relaxed_in": "r²SCAN", "starting_structure": "a calculated one from the Materials Project"}, "ground_state": {"method": "r²SCAN", "program": "our DFT code", "energy_above_hull_meV_per_atom": 0, "magnetic_order": "none"}, "run_times": {"this_property": ["VASP, r²SCAN ground state with its core levels, 2 runs: 37 s (2 atoms, 6,776 k-points) and 9.4 min (36 atoms, 192 k-points) on 16 vCPUs (AMD EPYC).", "VASP, r²SCAN ΔSCF core-level binding energy from a ground state and a core-hole run, 4 runs: from 8.3 min (36 atoms, 4×4×4 k-mesh) to 38 min (72 atoms, 36 k-points) on 16 vCPUs, summing to 91 min.", "Together these used 27 vCPU-hours.", "Its runs, timed or not, include those on its reference."]}}